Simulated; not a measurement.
{"material": "amorphous SiO₂/largely crystalline HfO₂ with an oxide layer of 50% C and 50% Dy", "family": "dipole layers between amorphous silica and largely crystalline hafnia", "design": {"dopant": "Dy", "codopant": "C", "share": 50}, "added_cations_1e14_per_cm2": {"C": 3.63, "Dy": 3.63}, "method": "Learned potentials made this structure. NEP89 quenched the two films, and PET-MAD relaxed them, and then, with every mass set to 25 u, melted the middle of the stack at 5000 K, held it at 3200 K for 4.5 ps, cooled it to 1400 K in 9 ps and then to 100 K, and relaxed it. r²SCAN in our DFT code at 500 eV (PAW, Γ point, dipole correction) then relaxed it for up to 12 steps, towards 0.12 eV/Å. Atoms tagged 0 stayed where the potentials put them, and those tagged 2 moved as one body. The undoped stacks' and crystalline oxides' values were calculated beforehand in our DFT code, with the same PAW files. A threshold shift is the vacuum step of a blank, which is the same stack with a layer of HfO₂, less this stack's. The learned potential is poor for open 4f shells, so it melted Y in place of Dy, and only the DFT relaxation tells the two apart. There Dy is trivalent, with its 4f electrons held in the core, so their levels are left out of the gap. In trials with C alone, no chain of bonds joined the silica to the hafnia in 12 of 16 cells. The shift of such a cell is that of two separate faces with the oxide between them, and not of a bonded gate stack. About half of the carbon was free CO₂.", "check_against_measurements": "This method missed its check: for six elements, differences between mean shifts were 0.32 V off, where 0.25 was allowed and predicting no change gives 0.44. That supports a large change's direction, and not its size. The other quantities are unchecked. No measured shift was compared for C. Measured with Dy alone, in other stacks: about −0.25 V from a 1 nm cap, of which an unknown share reached the interface (Van Elshocht et al., Journal of Vacuum Science and Technology B 27, 209, 2009).", "limits": "There is no silicon channel, gate metal or fixed charge, and the layer was put at the interface by hand. The potentials have no explicit long-range electrostatics. PET-MAD's energies favour large dipoles more than r²SCAN's do, so it probably exaggerates differences between layers. The slab's free faces can set its gap. The melt's height is fixed by an assumed volume for each oxide, which the added thickness mostly repeats.", "note": "This is one small glass. Its step scatters from glass to glass by 0.6 to 1.2 V, depending on the layer, so only the mean of many is a prediction. A state's shares are as our DFT code divides it among the atoms, and another division would give other shares.", "caution": "Some of these results are doubtful; see the notes after them.", "zero_of_the_shifts": "The blank only adds HfO₂ to HfO₂, which should shift nothing, yet its vacuum step lies 0.26 ± 0.05 V from that of the stack with no layer, for an unknown cause. So the zero of these shifts is unsure by about that much, and those from the blank were mostly more negative than the measured ones.", "threshold_shift_of_all_cells_V": {"mean": -0.302, "standard_error": 0.087, "cells": 124, "mean_from_the_stack_with_no_layer": -0.033}, "r2SCAN": {"vacuum_step_hafnia_less_silica_eV": -0.289, "slab_gap_eV": 4.148, "highest_filled_state_shares": {"O": 0.95, "Si": 0.0, "Hf": 0.05, "C": 0.0, "Dy": 0.0}, "lowest_empty_state_shares": {"O": 0.48, "Si": 0.03, "Hf": 0.4, "C": 0.04, "Dy": 0.05}, "threshold_shift_V": -0.679, "largest_force_left_eV_per_angstrom": 0.085, "dopants": {"C": {"effective_coordination_number": 2.67, "oxygen_bond_angstrom": 1.248, "share_of_its_oxygens_on_Si": 0.18, "share_of_its_oxygens_on_Hf": 0.45}, "Dy": {"effective_coordination_number": 5.11, "oxygen_bond_angstrom": 2.256, "share_of_its_oxygens_on_Si": 0.21, "share_of_its_oxygens_on_Hf": 0.63}}, "Si_O_Si_bridges": 40, "oxygens_on_one_Si": 15, "O_O_bonds": 0}, "structure_from_the_learned_potentials": {"cell_angstrom": [10.5, 10.5, 30.0], "elements": "O O O Si O O Si O O Si Si Si O O Si Si O Si O Si O Si Si Si O O Si O Si O O O Si Si O O Si O O Si O O Si O O O O O O O O O O Si O Si Si O O Si O O O O O O O O Si O O O O Hf Hf O O O O O O O O Hf Hf O O Hf O O O Hf O O O O Hf Hf O O O O Hf O Hf O O O Hf O Hf Hf O O O O O Hf Hf Hf O O O Hf Hf O O Hf O Hf O O O Hf O Hf O O O O Hf O Hf O C O O O C Dy Dy O O C Dy O O C O O O O O O Dy O", "tags": "0110111100111100010000100000110111010111101111010000110011100111100010102121122122212112121111111122221112222122121112211221221112222211211222111111111111111111111111", "positions_angstrom": [[9.99, 1.163, 5.435], [8.227, 3.078, 12.652], [6.427, 7.292, 12.386], [6.334, 0.602, 7.225], [10.206, 8.251, 9.382], [7.98, 7.955, 18.787], [4.52, 2.696, 13.72], [0.791, 0.193, 9.55], [8.33, 4.993, 7.927], [7.31, 4.896, 9.191], [0.241, 1.737, 9.389], [3.7, 7.602, 9.332], [7.145, 1.193, 11.004], [0.518, 5.172, 10.082], [10.016, 8.405, 7.815], [2.273, 7.023, 7.045], [2.165, 5.665, 6.147], [6.28, 7.394, 10.74], [5.89, 4.426, 8.511], [10.462, 2.546, 6.224], [2.137, 4.033, 8.216], [7.879, 7.685, 6.001], [4.264, 4.49, 11.636], [8.198, 4.75, 6.31], [9.816, 9.944, 7.314], [5.176, 10.099, 6.673], [4.969, 8.501, 6.895], [7.59, 0.715, 6.206], [7.444, 3.681, 14.028], [7.338, 6.382, 9.948], [8.616, 7.689, 7.439], [7.063, 5.27, 14.055], [8.514, 7.955, 17.222], [6.512, 10.441, 10.162], [2.608, 6.528, 8.57], [5.725, 4.658, 11.242], [9.007, 10.452, 5.99], [0.87, 8.612, 11.591], [4.663, 7.095, 10.56], [8.166, 2.481, 11.112], [2.508, 0.097, 11.531], [3.49, 7.952, 6.45], [4.078, 0.233, 11.933], [6.882, 8.884, 10.5], [7.919, 3.77, 10.157], [3.689, 2.153, 14.957], [8.546, 9.016, 5.238], [8.234, 3.51, 15.437], [6.987, 0.029, 8.59], [0.841, 7.789, 7.094], [8.214, 6.169, 5.468], [1.482, 3.083, 5.863], [4.93, 0.012, 10.555], [3.56, 2.558, 16.535], [6.249, 7.796, 6.157], [5.566, 3.624, 7.112], [1.722, 4.184, 9.754], [4.338, 1.745, 12.418], [1.366, 2.645, 10.111], [2.477, 4.132, 6.631], [10.492, 2.224, 7.807], [6.069, 2.817, 14.088], [4.398, 9.673, 13.119], [2.689, 8.801, 9.681], [2.47, 7.414, 12.652], [5.664, 2.043, 7.425], [4.088, 3.887, 6.484], [4.992, 8.235, 8.484], [1.647, 9.719, 10.49], [6.736, 4.058, 6.064], [8.633, 7.681, 12.329], [9.41, 3.754, 5.88], [3.538, 0.326, 22.748], [8.616, 0.303, 20.517], [2.126, 5.583, 23.233], [6.163, 5.499, 16.997], [2.863, 9.058, 21.052], [8.747, 2.084, 24.713], [8.749, 9.08, 24.714], [7.296, 3.214, 18.568], [1.011, 0.333, 22.948], [6.262, 3.834, 22.948], [0.689, 9.084, 24.76], [3.484, 8.499, 14.426], [10.043, 0.332, 24.34], [10.117, 3.677, 17.635], [1.9, 0.386, 18.978], [2.127, 9.083, 23.234], [4.139, 7.975, 18.385], [8.748, 5.584, 24.715], [1.356, 7.815, 19.45], [5.969, 1.729, 18.94], [4.901, 10.411, 19.446], [2.225, 2.134, 21.129], [7.365, 5.417, 21.195], [9.858, 1.776, 19.842], [3.73, 7.276, 20.468], [6.597, 6.651, 15.424], [8.79, 7.327, 22.756], [3.497, 9.08, 24.706], [8.791, 0.328, 22.757], [0.688, 2.084, 24.761], [8.174, 4.444, 17.248], [3.612, 4.175, 16.678], [4.014, 5.965, 17.33], [6.263, 0.335, 22.948], [3.537, 3.83, 22.75], [1.009, 3.833, 22.945], [4.79, 7.333, 24.335], [6.969, 8.445, 16.721], [7.378, 9.084, 23.241], [2.125, 2.084, 23.233], [7.674, 9.094, 21.174], [5.936, 2.083, 24.762], [2.987, 9.462, 15.941], [7.415, 1.874, 21.029], [10.37, 9.314, 20.268], [4.79, 0.332, 24.334], [10.043, 3.832, 24.339], [0.865, 2.278, 18.523], [4.049, 5.429, 19.303], [1.012, 7.332, 22.947], [6.264, 7.334, 22.95], [3.243, 3.904, 20.586], [4.79, 3.832, 24.334], [5.937, 5.582, 24.762], [2.477, 5.732, 21.173], [5.997, 8.854, 18.709], [4.59, 7.066, 15.378], [7.377, 2.084, 23.24], [3.495, 2.081, 24.704], [3.497, 5.584, 24.705], [0.69, 5.582, 24.76], [10.042, 7.332, 24.339], [4.819, 1.914, 17.357], [8.006, 7.153, 20.613], [3.539, 7.328, 22.749], [8.873, 5.428, 19.021], [5.762, 7.594, 20.273], [8.788, 3.831, 22.757], [7.378, 5.584, 23.242], [5.937, 9.085, 24.761], [3.231, 0.454, 20.469], [2.08, 6.624, 17.197], [0.267, 8.134, 20.102], [3.889, 4.121, 13.154], [10.329, 5.401, 12.925], [9.973, 8.611, 17.181], [0.303, 4.36, 13.181], [0.578, 5.666, 18.484], [8.55, 3.688, 20.414], [4.573, 2.425, 20.179], [8.553, 6.46, 16.479], [1.591, 8.321, 12.707], [9.848, 6.758, 10.749], [7.353, 0.144, 18.909], [1.658, 3.915, 19.296], [7.561, 7.716, 12.962], [10.108, 7.088, 20.458], [7.456, 8.121, 14.143], [0.777, 3.349, 13.44], [9.489, 1.836, 10.416], [2.095, 2.071, 16.987], [3.006, 4.589, 10.694], [1.705, 9.0, 17.545], [1.422, 8.975, 13.76]]}, "structure_after_r2SCAN": {"cell_angstrom": [10.5, 10.5, 30.0], "elements": "O O O Si O O Si O O Si Si Si O O Si Si O Si O Si O Si Si Si O O Si O Si O O O Si Si O O Si O O Si O O Si O O O O O O O O O O Si O Si Si O O Si O O O O O O O O Si O O O O Hf Hf O O O O O O O O Hf Hf O O Hf O O O Hf O O O O Hf Hf O O O O Hf O Hf O O O Hf O Hf Hf O O O O O Hf Hf Hf O O O Hf Hf O O Hf O Hf O O O Hf O Hf O O O O Hf O Hf O C O O O C Dy Dy O O C Dy O O C O O O O O O Dy O", "tags": "0110111100111100010000100000110111010111101111010000110011100111100010102121122122212112121111111122221112222122121112211221221112222211211222111111111111111111111111", "positions_angstrom": [[9.99, 1.163, 5.435], [8.305, 2.96, 12.582], [6.414, 7.233, 12.374], [6.334, 0.602, 7.225], [10.21, 8.24, 9.378], [8.111, 7.588, 18.681], [4.568, 2.557, 13.647], [0.804, 0.148, 9.528], [8.33, 4.993, 7.927], [7.31, 4.896, 9.191], [0.253, 1.687, 9.364], [3.707, 7.591, 9.328], [7.129, 1.162, 10.972], [0.552, 5.12, 10.127], [10.016, 8.405, 7.815], [2.273, 7.023, 7.045], [2.165, 5.665, 6.147], [6.28, 7.372, 10.733], [5.89, 4.426, 8.511], [10.462, 2.546, 6.224], [2.137, 4.033, 8.216], [7.879, 7.685, 6.001], [4.303, 4.381, 11.63], [8.198, 4.75, 6.31], [9.816, 9.944, 7.314], [5.176, 10.099, 6.673], [4.969, 8.501, 6.895], [7.59, 0.715, 6.206], [7.511, 3.509, 13.945], [7.343, 6.376, 9.934], [8.616, 7.689, 7.439], [7.175, 5.098, 13.935], [8.6, 7.626, 17.118], [6.497, 10.411, 10.145], [2.608, 6.528, 8.57], [5.746, 4.616, 11.211], [9.007, 10.452, 5.99], [0.927, 8.511, 11.562], [4.671, 7.072, 10.54], [8.175, 2.427, 11.045], [2.501, 0.043, 11.523], [3.49, 7.952, 6.45], [4.085, 0.183, 11.859], [6.874, 8.866, 10.51], [7.934, 3.742, 10.119], [3.745, 1.85, 14.803], [8.546, 9.016, 5.238], [8.305, 3.273, 15.33], [6.987, 0.029, 8.59], [0.841, 7.789, 7.094], [8.214, 6.169, 5.468], [1.482, 3.083, 5.863], [4.905, -0.027, 10.46], [3.594, 2.197, 16.398], [6.249, 7.796, 6.157], [5.566, 3.624, 7.112], [1.74, 4.128, 9.766], [4.373, 1.713, 12.273], [1.382, 2.584, 10.088], [2.477, 4.132, 6.631], [10.492, 2.224, 7.807], [6.12, 2.668, 13.998], [4.462, 9.616, 13.014], [2.702, 8.797, 9.642], [2.577, 7.28, 12.514], [5.664, 2.043, 7.425], [4.088, 3.887, 6.484], [4.992, 8.235, 8.484], [1.644, 9.669, 10.479], [6.736, 4.058, 6.064], [8.615, 7.613, 12.285], [9.41, 3.754, 5.88], [3.531, -0.172, 22.56], [8.63, -0.193, 20.349], [2.118, 5.085, 23.045], [6.198, 5.184, 16.879], [2.901, 8.584, 20.869], [8.739, 1.586, 24.524], [8.741, 8.582, 24.526], [7.307, 2.831, 18.424], [1.003, -0.165, 22.76], [6.254, 3.336, 22.76], [0.681, 8.586, 24.572], [3.652, 8.318, 14.302], [10.035, -0.166, 24.152], [10.1, 3.257, 17.616], [1.95, -0.083, 18.789], [2.119, 8.585, 23.045], [4.174, 7.567, 18.252], [8.74, 5.086, 24.527], [1.384, 7.399, 19.292], [6.011, 1.307, 18.792], [4.955, 9.985, 19.316], [2.233, 1.653, 20.929], [7.391, 4.904, 21.012], [9.878, 1.275, 19.68], [3.765, 6.802, 20.31], [6.646, 6.386, 15.363], [8.782, 6.829, 22.567], [3.489, 8.582, 24.518], [8.783, -0.17, 22.569], [0.68, 1.586, 24.573], [8.209, 4.114, 17.171], [3.674, 3.812, 16.508], [4.035, 5.606, 17.182], [6.255, -0.163, 22.759], [3.529, 3.332, 22.562], [1.001, 3.335, 22.757], [4.782, 6.835, 24.146], [7.032, 8.11, 16.662], [7.371, 8.586, 23.052], [2.117, 1.586, 23.044], [7.622, 8.618, 20.964], [5.928, 1.585, 24.573], [3.144, 9.163, 15.858], [7.429, 1.399, 20.837], [10.408, 8.859, 20.195], [4.782, -0.166, 24.145], [10.035, 3.334, 24.151], [0.887, 1.814, 18.384], [4.046, 4.99, 19.123], [1.004, 6.834, 22.759], [6.256, 6.836, 22.761], [3.274, 3.427, 20.422], [4.782, 3.334, 24.146], [5.929, 5.084, 24.574], [2.448, 5.258, 20.968], [6.075, 8.437, 18.636], [4.651, 6.793, 15.232], [7.369, 1.586, 23.051], [3.487, 1.583, 24.515], [3.489, 5.086, 24.516], [0.682, 5.084, 24.571], [10.034, 6.834, 24.151], [4.84, 1.529, 17.216], [8.042, 6.64, 20.445], [3.531, 6.83, 22.56], [8.902, 5.053, 18.932], [5.805, 7.06, 20.094], [8.78, 3.333, 22.569], [7.37, 5.086, 23.053], [5.929, 8.587, 24.573], [3.259, -0.024, 20.303], [2.086, 6.214, 17.084], [0.312, 7.691, 19.983], [3.956, 4.021, 13.157], [10.487, 5.553, 12.969], [10.042, 8.307, 17.034], [0.454, 4.506, 13.22], [0.671, 5.246, 18.491], [8.614, 3.191, 20.242], [4.613, 1.985, 20.03], [8.613, 6.136, 16.385], [1.694, 8.174, 12.648], [9.889, 6.742, 10.757], [7.39, -0.279, 18.723], [1.693, 3.434, 19.148], [7.561, 7.617, 12.951], [10.179, 6.627, 20.329], [7.477, 7.954, 14.151], [0.915, 3.486, 13.478], [9.476, 1.768, 10.34], [2.125, 1.711, 16.837], [3.042, 4.492, 10.691], [1.778, 8.574, 17.395], [1.539, 8.774, 13.732]]}, "notes_on_the_results": {"known_limit": "Where our DFT code holds a lanthanide's 4f shell in the core, it uses pslibrary's PAW files with an added f projector. That projector was set by agreement with VASP, so a repeat in VASP isn't wholly independent. "}, "run_times": ["melt and quench of 2 cells with the learned potential PET-MAD, 64 runs (166 atoms): 3,417 to 6,874 s each on 4 vCPUs (AMD EPYC, Intel Xeon).", "r²SCAN relaxation in our DFT code, 124 runs (166 atoms): 164 to 922 s each on 16 vCPUs (AMD EPYC, Intel Xeon).", "HSE06 single point in our DFT code, 4 runs (166 atoms): 474 to 797 s each on 16 vCPUs (AMD EPYC, Intel Xeon)."]}